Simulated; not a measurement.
{"formula": "Ag2MnTeO6", "space_group": "R3", "property": "band gap", "method": {"name": "HSE06, without phonons or spin–orbit coupling, but for the values that name the coupling", "program": "dft", "known_error": "In our tests on 44 magnetic insulators of 3d metals, HSE06 missed the measured gap, mostly an edge of absorption, by 0.7 eV on average, and was usually too wide."}, "notes": ["The least direct gap is taken within one spin.", "HSE06's band edges were sought on its k-mesh, at points where the ground state's bands lie at or near their edges, and where its own levels pointed to a narrower gap. So a place that symmetry doesn't fix is usually taken from those bands, and is only rough.", "That is with the moments along c, and is only an estimate, since a magnet's band edges may be other states in the two methods.", "Coordinates of k are in the reciprocal axes of the conventional cell.", "The remaining notes are on the crystal's structure and ground state.", "r²SCAN+U can choose the wrong magnetic order, or give one to a crystal that really has none."], "values": {"band_gap_eV": 2.49, "gap_type": "between opposite spins", "valence_top_at": "near k = (0.5, −0.23, 0.2)", "conduction_bottom_at": "Γ", "least_direct_gap_eV": 2.59, "least_direct_gap_at": "Γ", "band_gap_with_spin_orbit_eV": 2.44, "sizes_of_the_largest_moments_within_atomic_spheres_μB": {"Mn": 2.68}}, "structure": {"cell": {"a": 5.124, "c": 16.826}, "sites": [["Ag", "3a", 0, 0, 0], ["Ag", "3a", 0, 0, 0.2869], ["Mn", "3a", 0, 0, 0.4794], ["Te", "3a", 0, 0, 0.8074], ["O", "9b", 0.008, 0.3844, 0.0794], ["O", "9b", 0.0498, 0.7148, 0.5409]], "relaxed_in": "r²SCAN+U (U = 1.7 eV on Mn)", "starting_structure": "a calculated one, made by putting other elements into a structure from the Materials Project or the Crystallography Open Database and relaxing it with the learned potential PET-OMat"}, "ground_state": {"method": "r²SCAN+U", "program": "dft", "energy_above_hull_meV_per_atom": 0, "band_gap_eV": 1.44, "band_gap_with_spin_orbit_eV": 1.39, "magnetic_order": "ferromagnetic"}, "notes_on_the_results": {"notes": ["The valence top is in the majority spin, and the conduction bottom in the other.", "The gap with spin–orbit coupling is HSE06's, less the 0.05 eV that the coupling takes from the gap in r²SCAN+U on this structure."]}, "run_times": {"this_property": ["HSE06 single point with band energies (10 atoms, 4×4×4 k-mesh, bands at 3 k-points, spin-polarised): 89 s on 16 vCPUs (Intel Xeon)."]}}